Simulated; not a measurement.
{"formula": "C13H11NO3S", "space_group": "P-1", "property": "Bader charges", "method": {"name": "r²SCAN+rVV10, with Bader's analysis of the density", "program": "our DFT code", "known_error": "In our tests on over 100 crystals, our DFT code's and VASP's mean charges of an element differed by 0.01 e in the median, and by about 0.3 e at most, in perchlorates, where our DFT code's match a calculation with all the electrons."}, "notes": ["Sites are numbered by element in the order of the structure's list, and are given only where an element's atoms differ by 0.05 e or more.", "A Bader charge is not an oxidation state: in a salt it's usually smaller, and in an alloy it also counts how the atoms share the space.", "Our own script averages the atoms' charges, and gives any maximum of the density on a bond between two like atoms of a non-metal or metalloid to those atoms.", "The remaining notes are on the crystal's structure and ground state.", "In a crystal of molecules, the gap in r²SCAN+rVV10 was typically 35 to 45% narrower than by G₀W₀ in our tests."], "structure": {"cell": {"a": 5.617, "b": 10.08, "c": 10.085, "alpha": 90.1, "beta": 97.04, "gamma": 100.35}, "sites": [["C", "2i", 0.0045, 0.068, 0.2665], ["C", "2i", 0.071, 0.8441, 0.3245], ["C", "2i", 0.1393, 0.9652, 0.2618], ["C", "2i", 0.1377, 0.1725, 0.6115], ["C", "2i", 0.1743, 0.3072, 0.9905], ["C", "2i", 0.2031, 0.9505, 0.6682], ["C", "2i", 0.2373, 0.4122, 0.0844], ["C", "2i", 0.2767, 0.0721, 0.6078], ["C", "2i", 0.3319, 0.2167, 0.9804], ["C", "2i", 0.3862, 0.6637, 0.8407], ["C", "2i", 0.4496, 0.7687, 0.935], ["C", "2i", 0.4572, 0.428, 0.169], ["C", "2i", 0.4881, 0.4528, 0.7382], ["H", "2i", 0.0037, 0.2965, 0.9245], ["H", "2i", 0.0642, 0.1634, 0.2204], ["H", "2i", 0.1191, 0.4846, 0.094], ["H", "2i", 0.1782, 0.7648, 0.324], ["H", "2i", 0.197, 0.5215, 0.621], ["H", "2i", 0.2139, 0.6535, 0.7766], ["H", "2i", 0.3004, 0.9801, 0.2105], ["H", "2i", 0.3058, 0.8698, 0.6624], ["H", "2i", 0.2853, 0.1356, 0.9058], ["H", "2i", 0.3264, 0.8389, 0.9433], ["H", "2i", 0.4379, 0.0896, 0.5569], ["O", "2i", 0.0103, 0.3542, 0.4448], ["O", "2i", 0.3888, 0.6358, 0.2533], ["O", "2i", 0.4329, 0.3104, 0.4624], ["N", "2i", 0.2856, 0.4429, 0.6433], ["S", "2i", 0.2219, 0.3217, 0.5253]], "relaxed_in": "r²SCAN+rVV10", "starting_structure": "a measured one from the Crystallography Open Database"}, "values": {"mean_charges_e": {"C": 0.07, "H": 0.12, "O": -1.33, "N": -1.44, "S": 3.14}, "charges_of_unlike_sites_e": {"C1": -0.05, "C2": -0.03, "C3": -0.03, "C4": -0.21, "C5": -0.04, "C6": -0.03, "C7": -0.03, "C8": 0.0, "C9": -0.03, "C10": -0.04, "C11": -0.03, "C12": -0.02, "C13": 1.5, "H1": 0.07, "H2": 0.07, "H3": 0.08, "H4": 0.15, "H5": 0.52, "H6": 0.07, "H7": 0.06, "H8": 0.08, "H9": 0.06, "H10": 0.05, "H11": 0.09, "O1": -1.39, "O2": -1.22, "O3": -1.37}, "mean_basin_volumes_Å3": {"C": 10.5, "H": 6.0, "O": 17.8, "N": 14.0, "S": 5.6}}, "ground_state": {"method": "r²SCAN+rVV10", "program": "our DFT code", "energy_above_hull_meV_per_atom": 227, "magnetic_order": "none"}, "notes_on_the_results": {"notes": ["The remaining notes are on the crystal's structure and ground state.", "Its volume ends 7% smaller than in the measured structure from which it began. The calculation leaves out thermal and zero-point expansion."]}, "run_times": {"this_property": ["Our DFT code, r²SCAN+rVV10 single point with Bader charges (58 atoms, 72 k-points): 35 s on 16 vCPUs (AMD EPYC)."]}}